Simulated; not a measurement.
{"formula": "C14H18Cl2N2Pd", "space_group": "P-1", "property": "Bader charges", "method": {"name": "r²SCAN+rVV10, with Bader's analysis of the density", "program": "our DFT code", "known_error": "In our tests on over 100 crystals, our DFT code's and VASP's mean charges of an element differed by 0.01 e in the median, and by about 0.3 e at most, in perchlorates, where our DFT code's match a calculation with all the electrons."}, "notes": ["Sites are numbered by element in the order of the structure's list, and are given only where an element's atoms differ by 0.05 e or more.", "A Bader charge is not an oxidation state: in a salt it's usually smaller, and in an alloy it also counts how the atoms share the space.", "Our own script averages the atoms' charges, and gives any maximum of the density on a bond between two like atoms of a non-metal or metalloid to those atoms.", "The remaining notes are on the crystal's structure and ground state.", "In a crystal of molecules, the gap in r²SCAN+rVV10 was typically 35 to 45% narrower than by G₀W₀ in our tests."], "structure": {"cell": {"a": 7.21, "b": 7.012, "c": 8.383, "alpha": 98.19, "beta": 114.31, "gamma": 104.06}, "sites": [["N", "2i", 0.1715, 0.1453, 0.8868], ["H", "2i", 0.1185, 0.3165, 0.5234], ["H", "2i", 0.204, 0.6314, 0.5042], ["H", "2i", 0.2021, 0.7868, 0.2521], ["H", "2i", 0.2352, 1.0243, 0.3792], ["H", "2i", 0.2335, 0.8682, 0.6348], ["H", "2i", 0.3093, 0.6803, 0.0229], ["H", "2i", 0.4406, 0.842, 0.5816], ["H", "2i", 0.4528, 0.1512, 0.0988], ["H", "2i", 0.4826, 0.5951, 0.3195], ["Pd", "1a", 0, 0, 0], ["C", "2i", 0.0743, 0.1923, 0.7291], ["C", "2i", 0.1657, 0.8593, 0.3552], ["C", "2i", 0.1978, 0.2843, 0.6523], ["C", "2i", 0.2659, 0.7967, 0.5291], ["C", "2i", 0.3865, 0.1906, 0.9714], ["C", "2i", 0.42, 0.3302, 0.7384], ["C", "2i", 0.4828, 0.7166, 0.0981], ["Cl", "2i", 0.0757, 0.312, 0.1919]], "relaxed_in": "r²SCAN+rVV10", "starting_structure": "a measured one from the Crystallography Open Database"}, "values": {"mean_charges_e": {"N": -1.27, "H": 0.06, "Pd": 0.74, "C": 0.13, "Cl": -0.57}, "charges_of_unlike_sites_e": {"H1": 0.1, "H2": 0.02, "H3": 0.04, "H4": 0.04, "H5": 0.02, "H6": 0.12, "H7": 0.01, "H8": 0.09, "H9": 0.1, "C1": 0.5, "C2": 0.02, "C3": -0.02, "C4": -0.02, "C5": 0.5, "C6": -0.03, "C7": -0.02}, "mean_basin_volumes_Å3": {"N": 11.5, "H": 6.2, "Pd": 18.2, "C": 10.0, "Cl": 32.6}}, "ground_state": {"method": "r²SCAN+rVV10", "program": "our DFT code", "energy_above_hull_meV_per_atom": 161, "magnetic_order": "none"}, "notes_on_the_results": {"notes": ["The remaining notes are on the crystal's structure and ground state.", "Its volume ends 7% smaller and its cell's b ends 7% shorter than in the measured structure from which it began. The calculation leaves out thermal and zero-point expansion."]}, "run_times": {"this_property": ["Our DFT code, r²SCAN+rVV10 single point with Bader charges (37 atoms, 120 k-points): 14 s on 16 vCPUs (AMD EPYC)."]}}